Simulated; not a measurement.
{"formula": "K2CuGa3Se6", "space_group": "C2/c", "property": "the gap and the moments in HISS, a hybrid with two range separations", "method": {"name": "a middle-range hybrid, starting from the crystal as relaxed in r²SCAN+rVV10", "program": "dft", "run_in": "HISS", "in_general": "HISS has exact exchange only at middle range (Lucero et al., 2012). Spin–orbit coupling and zero-point motion are left out. Allowing for those, in our tests it usually beat HSE06 in main-group semiconductors above 1.5 eV (tetrahedral ones mostly within 0.3), copper and silver halides, and wide-gap ionic crystals, though there it stays too narrow. Narrower gaps were too wide, and transition-metal oxides' by up to 3 eV. The DFT code gives the levels and the moments, and our own scripts find the band edges among them.", "caveats": ["The authors of HISS fitted its three parameters partly to the band gaps of a small set of solids, and this crystal may have been among them."]}, "notes": ["The DFT code calculated the crystal as relaxed in r²SCAN+rVV10, with no atom moved, in HISS, which has exact exchange only at middle range, on PBE: at most 36%, where two electrons are 0.8 Å apart, and none where they meet or are far apart."], "structure": {"cell": {"a": 10.986, "b": 11.01, "c": 20.649, "beta": 97.7}, "sites": [["K", "8f", 0.0861, 0.1924, 0.0811], ["K", "8f", 0.1706, 0.4331, 0.4187], ["Cu", "8f", 0.2505, 0.3129, 0.2501], ["Ga", "4e", 0, 0.0576, 0.25], ["Ga", "4e", 0, 0.5679, 0.25], ["Ga", "8f", 0.0336, 0.1874, 0.8817], ["Ga", "8f", 0.2173, 0.437, 0.6192], ["Se", "8f", 0.0867, 0.3003, 0.5484], ["Se", "8f", 0.1008, 0.4336, 0.1814], ["Se", "8f", 0.114, 0.0569, 0.6798], ["Se", "8f", 0.1349, 0.1922, 0.3186], ["Se", "8f", 0.1497, 0.3177, 0.82], ["Se", "8f", 0.1887, 0.0741, 0.9518]], "relaxed_in": "r²SCAN+rVV10", "starting_structure": "a measured one from the Crystallography Open Database"}, "values": {"band_gap_by_HISS_in_eV": 2.85, "excess_of_the_least_direct_gap_over_the_band_gap_by_HISS_in_eV": 0}, "notes_on_the_results": {"notes": ["Band gap (HISS): 2.85 eV, direct, at Γ. r²SCAN+rVV10's own gap is 1.66 eV, and direct."]}, "run_times": {"this_calculation": ["HISS single point with band energies (48 atoms, 9 k-points, bands at 1 k-point): 11 min on 32 vCPUs (AMD EPYC)."]}}